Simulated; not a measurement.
{"formula": "BaCa2In6O12", "space_group": "P-6", "property": "orbital make-up of the electronic states", "method": {"name": "r²SCAN, with Löwdin's projections of the states", "program": "our DFT code", "known_error": "In our tests on 61 crystals, our DFT code and VASP agreed within 0.05 eV on a centre and 1 point on a share nine times in ten, but another choice of orbitals often changes a share by 10 to 60% of itself, and typically moves a centre by 0.1 eV, or by 0.3 for an early metal's d and 0.7 for a metal's p."}, "notes": ["Our DFT code projects the states on free atoms' orbitals, made orthogonal by Löwdin's method, and our own script averages over energy, so counts and shares are approximate.", "A shell's centre is the mean energy of the middle 80% of its filled states, over all its element's atoms, and its marks are the means around their 10% and 90% points. Its count includes its share of the bonds, so a formally empty shell has one too.", "What a shell has below the lowest energy that is counted, as in the 2s bands of N, O and F, is left out, so its count can be short.", "Energies are from the valence-band top, and states are counted down to −12 eV, or −17 for Ba 5p and In 5s. A shell may have gaps between its marks, so its centre is a mean and needn't be a level. Weight in a distant band can pull a mark far out, and the centre too.", "The shares of the highest filled and the lowest empty state are means over any states that are degenerate with them. Those within 0.3 eV can differ, since a flatter band nearby can outweigh that state.", "The empty d shells of Ba and Ca are projected on for the shares, and not for the counts.", "The d shells of Ba and Ca are wide enough to take in part of the neighbours' states, so their weight in the filled states can be too high.", "These states are calculated without spin–orbit coupling, which would split Ba 5p and In 5p.", "The remaining notes are on the crystal's structure and ground state.", "The gap in r²SCAN is typically 20 to 30% too narrow, by our tests."], "caution": "Some of these results are doubtful; see the notes after them.", "values": {"filled_shells": {"Ba 5p": {"electrons_per_atom": 5.9, "centre_eV": -10.97, "lower_mark_eV": -12.4, "upper_mark_eV": -10.0}, "In 5s": {"electrons_per_atom": 0.6, "centre_eV": -4.32, "lower_mark_eV": -4.9, "upper_mark_eV": -3.1}, "In 5p": {"electrons_per_atom": 0.8, "centre_eV": -2.53, "lower_mark_eV": -4.0, "upper_mark_eV": -1.2}, "O 2p": {"electrons_per_atom": 5.1, "centre_eV": -1.55, "lower_mark_eV": -4.0, "upper_mark_eV": -0.2}}, "shares_within_0.3_eV_of_the_valence_band_top_percent": {"O 2p": 94, "Ca 3d": 1, "the rest": 4}, "shares_within_0.3_eV_of_the_conduction_band_bottom_percent": {"In 5s": 34, "O 2p": 13, "In 5p": 2, "the rest": 51}, "shares_of_the_highest_filled_state_percent": {"O 2p": 93, "In 5p": 1, "the rest": 6}, "shares_of_the_lowest_empty_state_percent": {"In 5s": 34, "O 2p": 8, "In 5p": 1, "the rest": 56}}, "structure": {"cell": {"a": 9.907, "c": 3.249}, "sites": [["Ba", "1a", 0, 0, 0], ["Ca", "1c", "1/3", "2/3", 0], ["Ca", "1f", "2/3", "1/3", 0.5], ["In", "3j", 0.005, 0.3531, 0], ["In", "3k", 0.3525, 0.3482, 0.5], ["O", "3j", 0.1126, 0.8019, 0], ["O", "3j", 0.5316, 0.3975, 0], ["O", "3k", 0.1304, 0.5285, 0.5], ["O", "3k", 0.2859, 0.1017, 0.5]], "relaxed_in": "r²SCAN", "starting_structure": "a calculated one from the Materials Project"}, "ground_state": {"method": "r²SCAN", "program": "our DFT code", "energy_above_hull_meV_per_atom": 0, "magnetic_order": "none"}, "notes_on_the_results": {"notes": ["The highest energy at which Ba 5p holds most of the states is −9.95 eV, and the next band begins 4.75 eV above that.", "The rest of the states lies in shells that aren't named, such as most elements' outer s, or in no orbital, as between the atoms. At the conduction-band bottom it is so large that the named shells are a poor description. Most metals' empty p shells aren't projected on, so their neighbours' counts and shares take in part of that weight.", "The remaining notes are on the crystal's structure and ground state.", "The crystal's relaxation began in space group P3 with 21 atoms in the primitive cell, and ended within 0.03 Å of the higher symmetry of space group P-6."]}, "run_times": {"this_property": ["Our DFT code, r²SCAN single point with density of states, 2 runs (21 atoms, 72 k-points, 833-point k-mesh for the density of states): 38 to 39 s each on 16 vCPUs (AMD EPYC).", "Of these, the runs added for the analysis of the shells (methods run: r²SCAN) used 10 vCPU-minutes.", "Of these, the runs added for the analysis of the band edges (methods run: r²SCAN) used 10 vCPU-minutes.", "A calculation may also rest on runs that weren't added for it."]}}